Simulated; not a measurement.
{"formula": "Cu2ZnSiS4", "space_group": "Pmn2_1", "property": "electric field gradients and quadrupole couplings", "method": {"name": "r²SCAN", "program": "dft", "known_error": "In our tests on 74 crystals, 83 quadrupole couplings of various elements lay typically 10% from the measured ones, and within 25% four times in five, though small ones can be far off."}, "notes": ["The gradients are for atoms at rest. Vzz is the tensor's principal value of largest size. A coupling is the size of eQVzz/h, for the isotope's tabulated quadrupole moment Q (Stone, IAEA, INDC(NDS)-0833, 2021). A site's number counts its element's sites in the structure's order.", "The remaining notes are on the crystal's structure and ground state.", "r²SCAN puts Cu's and Ag's filled d levels too high, so such a compound's gap is typically 0.6 to 1.1 eV too narrow, and can close."], "caution": "Some of these results are doubtful; see the notes after them.", "values": {"sites": {"Cu": {"Vzz_1e21_V_per_m2": -1.68, "asymmetry": 0.88, "Vzz_axis": "at 44° to its shortest bond (to S)", "isotope": "63Cu", "quadrupole_coupling_size_MHz": 8.95, "highest_NQR_line_MHz": 5.02}, "Zn": {"Vzz_1e21_V_per_m2": 1.48, "asymmetry": 0.42, "isotope": "67Zn", "quadrupole_coupling_size_MHz": 4.37, "highest_NQR_line_MHz": 1.27}, "Si": {"Vzz_1e21_V_per_m2": 0.31, "asymmetry": 0.05}, "S1": {"Vzz_1e21_V_per_m2": 9.24, "asymmetry": 0.67, "isotope": "33S", "quadrupole_coupling_size_MHz": 15.5, "highest_NQR_line_MHz": 8.31}, "S2": {"Vzz_1e21_V_per_m2": 10.4, "asymmetry": 0.42, "isotope": "33S", "quadrupole_coupling_size_MHz": 17.5, "highest_NQR_line_MHz": 8.98}, "S3": {"Vzz_1e21_V_per_m2": 8.85, "asymmetry": 0.37, "isotope": "33S", "quadrupole_coupling_size_MHz": 14.9, "highest_NQR_line_MHz": 7.6}}}, "structure": {"cell": {"a": 7.311, "b": 6.411, "c": 6.116}, "sites": [["Cu", "4b", 0.248, 0.1718, 0], ["Zn", "2a", 0, 0.3482, 0.4907], ["Si", "2a", 0, 0.6703, 0.9897], ["S", "2a", 0, 0.3554, 0.8739], ["S", "2a", 0, 0.6803, 0.3405], ["S", "4b", 0.2371, 0.8341, 0.8712]], "relaxed_in": "r²SCAN", "starting_structure": "a measured one from the Crystallography Open Database"}, "ground_state": {"method": "r²SCAN", "program": "dft", "energy_above_hull_meV_per_atom": 0, "magnetic_order": "none"}, "notes_on_the_results": {"notes": ["By Löwdin's projections, Cu's d orbitals hold 9.82 electrons, and dxy + dx²−y² − (dxz + dyz)/2 − dz² is −0.01, with z along the axis of Vzz. These counts move charge from anions to cations, so they compare only between sites with like neighbours, and to about 0.03 electron. A positive imbalance makes Vzz more positive, but uneven p orbitals, which aren't counted, often outweigh it.", "Where the asymmetry is near 1, Vzz's sign and axis say little."]}, "run_times": {"this_property": ["r²SCAN single point with electric field gradients (16 atoms, 150 k-points): 41 s on 4 vCPUs (Intel Xeon).", "r²SCAN single point (16 atoms, 150 k-points): 50 s on 4 vCPUs (Intel Xeon).", "Together these used 6.1 vCPU-minutes."]}}